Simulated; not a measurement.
{"formula": "Ag5Sn3", "space_group": "Cmcm", "property": "orbital make-up of the electronic states", "method": {"name": "r²SCAN, with Löwdin's projections of the states", "program": "our DFT code", "known_error": "In our tests on 61 crystals, our DFT code and VASP agreed within 0.05 eV on a centre and 1 point on a share nine times in ten, but another choice of orbitals often changes a share by 10 to 60% of itself, and typically moves a centre by 0.1 eV, or by 0.3 for an early metal's d and 0.7 for a metal's p."}, "notes": ["Our DFT code projects the states on free atoms' orbitals, made orthogonal by Löwdin's method, and our own script averages over energy, so counts and shares are approximate.", "A shell's centre is the mean energy of the middle 80% of its filled states, over all its element's atoms, and its marks are the means around their 10% and 90% points. Its count includes its share of the bonds, so a formally empty shell has one too.", "Energies are from the Fermi level, and states are counted down to −12 eV, or −17 for Sn 5s and Sn 5p. A shell may have gaps between its marks, so its centre is a mean and needn't be a level. Weight in a distant band can pull a mark far out, and the centre too.", "Densities of states are of both spins, and are converged to about 5%, except beside narrow peaks and in dips. Those at the Fermi level are averaged over about 0.1 eV, so beside a steep edge they take in its tail.", "The rest of the states lies in shells that aren't named, such as most elements' outer s, or in no orbital, as between the atoms. Most metals' empty p shells aren't projected on, so their neighbours' counts and shares take in part of that weight.", "These states are calculated without spin–orbit coupling, which would split Sn 5p.", "The remaining notes are on the crystal's structure and ground state.", "r²SCAN puts grey tin, the reference for Sn, about 0.1 eV per atom too far below white tin, the metal (against the real difference in Mehl et al., arXiv:2010.07168). So a metal's formation energy can be about 0.1 eV too high for each Sn atom, as our fit to measured intermetallics also finds, with a wide scatter. That changes its energy above the hull only where elemental Sn is a competing phase."], "values": {"filled_shells": {"Ag 4d": {"electrons_per_atom": 9.8, "centre_eV": -5.11, "lower_mark_eV": -6.1, "upper_mark_eV": -3.9}, "Sn 5s": {"electrons_per_atom": 1.7, "centre_eV": -6.98, "lower_mark_eV": -9.3, "upper_mark_eV": -1.8}, "Sn 5p": {"electrons_per_atom": 2.8, "centre_eV": -3.09, "lower_mark_eV": -6.5, "upper_mark_eV": -0.5}}, "states_at_the_fermi_level_per_eV_per_atom": 0.37, "mean_states_per_eV_per_atom_in_ranges_from_the_fermi_level": {"−1.5 to 0 eV": 0.35, "−0.3 to 0 eV": 0.37, "0 to 0.3 eV": 0.33, "0 to 1.5 eV": 0.32}, "shares_at_the_fermi_level_percent": {"Sn 5p": 61, "Ag 4d": 10, "Sn 5s": 8, "the rest": 21}, "states_at_the_fermi_level_per_eV_per_atom_of_its_element": {"Ag 4d": 0.057, "Sn 5s": 0.076, "Sn 5p": 0.6}}, "structure": {"cell": {"a": 9.079, "b": 6.989, "c": 10.484}, "sites": [["Ag", "4c", 0, 0.0257, 0.25], ["Ag", "8f", 0, 0.3174, 0.0557], ["Ag", "8g", 0.2254, 0.3181, 0.25], ["Sn", "4c", 0, 0.619, 0.25], ["Sn", "8e", 0.2044, 0, 0]], "relaxed_in": "r²SCAN", "starting_structure": "a calculated one from the Alexandria database"}, "ground_state": {"method": "r²SCAN", "program": "our DFT code", "energy_above_hull_meV_per_atom": 115, "magnetic_order": "none"}, "notes_on_the_results": {"notes": ["Within 1.5 eV of the Fermi level the density of states, per eV and atom and averaged over about 0.1 eV, is highest (0.40) at −1.40 eV. Within 1.5 eV of the Fermi level it is lowest (0.29) at +0.40 eV."]}, "run_times": {"this_property": ["Our DFT code, r²SCAN single point with density of states (16 atoms, 196 k-points, 1,008-point k-mesh for the density of states): 1.8 min on 16 vCPUs (Intel Xeon)."]}}